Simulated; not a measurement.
{"formula": "CeRh2Sn2", "space_group": "P4/nmm", "property": "altermagnetism and spin splitting", "method": {"name": "r²SCAN", "program": "dft", "known_error": "Its classing of a given order agreed with a second analysis for all 137 antiferromagnets in our tests, so it is as sure as the calculated order and structure."}, "notes": ["The values leave out spin–orbit coupling.", "The remaining notes are on the crystal's structure and ground state.", "r²SCAN leaves the 4f electron of trivalent Ce at the Fermi level, which can make an insulator a metal. A partly filled 4f shell has several states in r²SCAN, and a calculation can end in one that is up to 0.1 eV per atom above the lowest.", "r²SCAN can give a metal moments that are too large, or that the real one lacks, and can choose the wrong order."], "caution": "The crystal's structure or ground state is in some doubt; see the notes after the results.", "values": {"is_altermagnet": false, "largest_spin_moment_within_a_sphere_μB": 1.01}, "structure": {"origin_choice": 2, "cell": {"a": 4.493, "c": 10.657}, "sites": [["Ce", "2c", 0.25, 0.25, 0.2499], ["Rh", "2a", 0.75, 0.25, 0], ["Rh", "2c", 0.25, 0.25, 0.6314], ["Sn", "2b", 0.75, 0.25, 0.5], ["Sn", "2c", 0.25, 0.25, 0.8721]], "relaxed_in": "r²SCAN", "starting_structure": "a calculated one from the Materials Project"}, "ground_state": {"method": "r²SCAN", "program": "dft", "energy_above_hull_meV_per_atom": 0, "magnetic_order": "antiferromagnetic", "kind_of_order_is_decided_in_this_method": false}, "notes_on_the_results": {"notes": ["In the calculated order, spins are opposed in all of the Ce–Ce pairs at 4.49 Å and in half at 6.20 Å. The real crystal's pattern can be another.", "It isn't an altermagnet, since a translation takes one spin's atoms to the other's, which makes the two spins' bands the same at every k-point. None of the orders that were searched is one.", "The remaining notes are on the crystal's structure and ground state.", "The magnetic order is undecided, since the lowest states are too close to rank with confidence."]}}